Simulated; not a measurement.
{"formula": "Sc2CoZn", "space_group": "Cmcm", "property": "electric field gradients and quadrupole couplings", "method": {"name": "r²SCAN", "program": "dft", "known_error": "In our tests on 74 crystals, none a known magnet or with a U, 83 quadrupole couplings lay typically 10% from the measured ones, but small ones can be far off, and in four salts with nearly degenerate d orbitals Fe's Mössbauer splittings were mostly 1.6 to 3 times too large."}, "notes": ["The gradients are for atoms at rest. Vzz is the tensor's principal value of largest size. A coupling is the size of eQVzz/h, for the isotope's tabulated quadrupole moment Q (Stone, IAEA, INDC(NDS)-0833, 2021).", "The gradients are those of the magnetic state, whose order, uneven filling of the orbitals or slight distortion can give a site a gradient or an asymmetry that the structure's symmetry forbids. Where it makes a site's atoms differ, the largest is given. An NQR line leaves out the hyperfine field of that order, which would split it.", "The remaining notes are on the crystal's structure and ground state.", "r²SCAN puts the magnetic metals Cr, Fe and Co too low in energy beside many of their compounds, so one that has been made can seem unstable, most of all where that element is among its competing phases.", "r²SCAN can give a metal moments that are too large, or that the real one lacks, and can choose the wrong order."], "caution": "Some of these results are doubtful; see the notes after them.", "values": {"sites": {"Sc": {"Vzz_1e21_V_per_m2": -0.66, "asymmetry": 0.91, "Vzz_axis": "towards a neighbouring Co", "isotope": "45Sc", "quadrupole_coupling_size_MHz": 3.54, "highest_NQR_line_MHz": 0.691}, "Co": {"Vzz_1e21_V_per_m2": 1.17, "asymmetry": 0.8, "isotope": "59Co", "quadrupole_coupling_size_MHz": 11.9, "highest_NQR_line_MHz": 2.37}, "Zn": {"Vzz_1e21_V_per_m2": 0.83, "asymmetry": 0.26, "isotope": "67Zn", "quadrupole_coupling_size_MHz": 2.45, "highest_NQR_line_MHz": 0.725}}}, "structure": {"cell": {"a": 6.465, "b": 9.258, "c": 4.586}, "sites": [["Sc", "8g", 0.2396, 0.1241, 0.25], ["Co", "4c", 0, 0.8731, 0.25], ["Zn", "4c", 0, 0.3739, 0.25]], "relaxed_in": "r²SCAN", "starting_structure": "a calculated one from the Open Quantum Materials Database"}, "ground_state": {"method": "r²SCAN", "program": "dft", "energy_above_hull_meV_per_atom": 35, "magnetic_order": "ferromagnetic"}, "notes_on_the_results": {"notes": ["At Co and Zn, a coarser mesh of k-points may change the gradient by up to a quarter, or by 0.04 × 10²¹ V/m² where it is small.", "Where the asymmetry is near 1, Vzz's sign and axis say little.", "The remaining notes are on the crystal's structure and ground state.", "The crystal lies 35 meV per atom above another structure of this formula, one from Alexandria in space group P4/mmm."]}, "run_times": {"this_property": ["r²SCAN single point with electric field gradients, 2 runs (8 atoms, spin-polarised): 57 s (1,408 k-points) and 66 s (2,808 k-points) on 16 vCPUs (AMD EPYC)."]}}